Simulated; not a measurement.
{"series": "Ions by the loss of Br from RuOBrₙ, in the gas", "what_changes": "the number of Br ligands, n", "about": "These values are gathered from the members' own records, and the series may have further members that aren't given here. A pair of members is compared in the methods that have both. The methods disagree on it if two put it in opposite orders, each by more than any stated margin, and it's otherwise too close to tell if one is within that margin. Signs are counted likewise. A percentage is null where the mean size is within the margin. Agreement between methods doesn't show that they're right.", "quantities": [{"quantity": "the threshold at 0 K of dissociative attachment, with the electron on what is lost, in eV", "methods_and_checks": ["A threshold is the least energy that an electron has to bring for the parts at rest, with no barrier or resonance calculated, and a negative one means that the step gives out energy. Single points in PySCF, in a triple-zeta basis with diffuse functions (quadruple zeta for CCSD(T)), on ωB97X-D3(BJ) structures, with a shared spin–orbit shift and, unless the value is vertical, zero-point energy. A member may never have been made. Each ion has the lowest form that any start reached. Other isomers weren't searched for, and may lie lower. Thresholds of attachment aren't checked against measurements."], "members": [{"member": "e⁻ + RuOBr → RuO + Br⁻", "note": "The methods disagree on the spin of RuOBr: the doublet is lower in ωB97M-V, by up to 0.02 eV. The relaxed RuOBr is taken as the quartet in every method.", "ωB97M-V": -0.18, "PBE0-D3(BJ)": -0.16, "r²SCAN-D4": -0.11, "B2GP-PLYP-D3(BJ)": -0.13, "CCSD(T)": -0.17}, {"member": "e⁻ + RuOBr2 → RuOBr + Br⁻", "note": "The methods disagree on the spin of RuOBr2: the triplet is lower in r²SCAN-D4, by up to 0.03 eV. The relaxed RuOBr2 is taken as the singlet in every method. The methods disagree on the spin of RuOBr: the doublet is lower in ωB97M-V, by up to 0.02 eV. The relaxed RuOBr is taken as the quartet in every method. Its own record has more doubts.", "ωB97M-V": -0.37, "PBE0-D3(BJ)": -0.3, "r²SCAN-D4": -0.19, "B2GP-PLYP-D3(BJ)": 0.08, "CCSD(T)": -0.16}, {"member": "e⁻ + RuOBr3 → RuOBr2 + Br⁻", "note": "The methods disagree on the spin of RuOBr2: the triplet is lower in r²SCAN-D4, by up to 0.03 eV. The relaxed RuOBr2 is taken as the singlet in every method. In the reference determinant of CCSD(T), RuOBr2 is a mixture of spins (⟨S²⟩ is 0.43, against 0.00 for a pure singlet), which makes CCSD(T) less sure.", "ωB97M-V": -1.57, "PBE0-D3(BJ)": -1.25, "r²SCAN-D4": -1.02, "B2GP-PLYP-D3(BJ)": -1.22, "CCSD(T)": -1.41}, {"member": "e⁻ + RuOBr4 → RuOBr3 + Br⁻", "ωB97M-V": -2.32, "PBE0-D3(BJ)": -2.14, "r²SCAN-D4": -2.03, "B2GP-PLYP-D3(BJ)": -1.68, "CCSD(T)": -2.04}], "agreement": {"margin": 0.05, "all methods": {"on_each_member's_sign": {"agree": 3, "disagree": 1}, "on_each_pair's_order": {"agree": 5, "disagree": 1}}, "PBE0-D3(BJ) against ωB97M-V": {"on_each_member's_sign": {"agree": 4, "disagree": 0}, "on_each_pair's_order": {"agree": 6, "disagree": 0}, "mean_difference": 0.147, "mean_absolute_difference_as_percent_of_the_mean_size": 13.3, "mean_absolute_difference_in_changes_between_members_as_percent_of_their_mean_size": 13.3}, "r²SCAN-D4 against ωB97M-V": {"on_each_member's_sign": {"agree": 4, "disagree": 0}, "on_each_pair's_order": {"agree": 6, "disagree": 0}, "mean_difference": 0.273, "mean_absolute_difference_as_percent_of_the_mean_size": 24.5, "mean_absolute_difference_in_changes_between_members_as_percent_of_their_mean_size": 20.3}, "B2GP-PLYP-D3(BJ) against ωB97M-V": {"on_each_member's_sign": {"agree": 3, "disagree": 1}, "on_each_pair's_order": {"agree": 5, "disagree": 1}, "mean_difference": 0.372, "mean_absolute_difference_as_percent_of_the_mean_size": 33.6, "mean_absolute_difference_in_changes_between_members_as_percent_of_their_mean_size": 24.5}, "CCSD(T) against ωB97M-V": {"on_each_member's_sign": {"agree": 4, "disagree": 0}, "on_each_pair's_order": {"agree": 5, "disagree": 0, "too_close_to_tell": 1}, "mean_difference": 0.165, "mean_absolute_difference_as_percent_of_the_mean_size": 14.9, "mean_absolute_difference_in_changes_between_members_as_percent_of_their_mean_size": 11.3}}}, {"quantity": "the threshold at 0 K of dissociative ionisation, in eV", "methods_and_checks": ["A threshold is the least energy that an electron has to bring for the parts at rest, with no barrier or resonance calculated, and a negative one means that the step gives out energy. Single points in PySCF, in a triple-zeta basis with diffuse functions (quadruple zeta for CCSD(T)), on ωB97X-D3(BJ) structures, with a shared spin–orbit shift and, unless the value is vertical, zero-point energy. A member may never have been made. Each ion has the lowest form that any start reached. Other isomers weren't searched for, and may lie lower. The check that follows covers only the members that are marked as within it. On 16 measured thresholds of dissociative ionisation (of halomethanes, three hydrides and three carbonyls), ωB97M-V is off by a mean of 0.25 eV (2.1%), which passes the limit of 3% that was set beforehand, as do its trends."], "members": [{"member": "e⁻ + RuOBr → RuO⁺ + Br + 2 e⁻", "note": "The methods disagree on the spin of RuOBr: the doublet is lower in ωB97M-V, by up to 0.02 eV. The relaxed RuOBr is taken as the quartet in every method. The methods disagree on the spin of RuO⁺: the quartet is lower in PBE0-D3(BJ) and r²SCAN-D4, by up to 0.39 eV. The relaxed RuO⁺ is taken as the doublet in every method. Its own record has more doubts.", "ωB97M-V": 11.38, "PBE0-D3(BJ)": 11.91, "r²SCAN-D4": 12.36, "B2GP-PLYP-D3(BJ)": 11.54, "CCSD(T)": 11.62}, {"member": "e⁻ + RuOBr2 → RuOBr⁺ + Br + 2 e⁻", "note": "The methods disagree on the spin of RuOBr2: the triplet is lower in r²SCAN-D4, by up to 0.03 eV. The relaxed RuOBr2 is taken as the singlet in every method. The methods disagree on the spin of RuOBr⁺: the quintet is lower in r²SCAN-D4, by up to 0.07 eV. The relaxed RuOBr⁺ is taken as the singlet in every method. Its own record has more doubts.", "ωB97M-V": 11.85, "PBE0-D3(BJ)": 12.1, "r²SCAN-D4": 12.37, "B2GP-PLYP-D3(BJ)": 12.01, "CCSD(T)": 11.95}, {"member": "e⁻ + RuOBr3 → RuOBr2⁺ + Br + 2 e⁻", "note": "In the reference determinant of B2GP-PLYP-D3(BJ), RuOBr2⁺ is a mixture of spins (⟨S²⟩ is 0.93, against 0.75 for a pure doublet), which makes B2GP-PLYP-D3(BJ) less sure.", "ωB97M-V": 11.28, "PBE0-D3(BJ)": 11.36, "r²SCAN-D4": 11.37, "B2GP-PLYP-D3(BJ)": 11.42, "CCSD(T)": 11.2}, {"member": "e⁻ + RuOBr4 → RuOBr3⁺ + Br + 2 e⁻", "ωB97M-V": 10.45, "PBE0-D3(BJ)": 10.29, "r²SCAN-D4": 10.15, "B2GP-PLYP-D3(BJ)": 10.57, "CCSD(T)": 10.48}], "agreement": {"margin": 0.05, "all methods": {"on_each_member's_sign": {"agree": 4, "disagree": 0}, "on_each_pair's_order": {"agree": 5, "disagree": 0, "too_close_to_tell": 1}}, "PBE0-D3(BJ) against ωB97M-V": {"on_each_member's_sign": {"agree": 4, "disagree": 0}, "on_each_pair's_order": {"agree": 6, "disagree": 0}, "mean_difference": 0.175, "mean_absolute_difference_as_percent_of_the_mean_size": 2.3, "mean_absolute_difference_in_changes_between_members_as_percent_of_their_mean_size": 52.1}, "r²SCAN-D4 against ωB97M-V": {"on_each_member's_sign": {"agree": 4, "disagree": 0}, "on_each_pair's_order": {"agree": 5, "disagree": 0, "too_close_to_tell": 1}, "mean_difference": 0.322, "mean_absolute_difference_as_percent_of_the_mean_size": 4.2, "mean_absolute_difference_in_changes_between_members_as_percent_of_their_mean_size": 99.3}, "B2GP-PLYP-D3(BJ) against ωB97M-V": {"on_each_member's_sign": {"agree": 4, "disagree": 0}, "on_each_pair's_order": {"agree": 6, "disagree": 0}, "mean_difference": 0.145, "mean_absolute_difference_as_percent_of_the_mean_size": 1.3, "mean_absolute_difference_in_changes_between_members_as_percent_of_their_mean_size": 3.3}, "CCSD(T) against ωB97M-V": {"on_each_member's_sign": {"agree": 4, "disagree": 0}, "on_each_pair's_order": {"agree": 6, "disagree": 0}, "mean_difference": 0.0725, "mean_absolute_difference_as_percent_of_the_mean_size": 1.0, "mean_absolute_difference_in_changes_between_members_as_percent_of_their_mean_size": 24.0}}}, {"quantity": "the threshold at 0 K of dissociative attachment, with the electron on what remains, in eV", "methods_and_checks": ["A threshold is the least energy that an electron has to bring for the parts at rest, with no barrier or resonance calculated, and a negative one means that the step gives out energy. Single points in PySCF, in a triple-zeta basis with diffuse functions (quadruple zeta for CCSD(T)), on ωB97X-D3(BJ) structures, with a shared spin–orbit shift and, unless the value is vertical, zero-point energy. A member may never have been made. Each ion has the lowest form that any start reached. Other isomers weren't searched for, and may lie lower. Thresholds of attachment aren't checked against measurements."], "members": [{"member": "e⁻ + RuOBr → RuO⁻ + Br", "note": "The methods disagree on the spin of RuOBr: the doublet is lower in ωB97M-V, by up to 0.02 eV. The relaxed RuOBr is taken as the quartet in every method. In the reference determinant of B2GP-PLYP-D3(BJ), RuO⁻ is a mixture of spins (⟨S²⟩ is 4.10, against 3.75 for a pure quartet), which makes B2GP-PLYP-D3(BJ) less sure.", "ωB97M-V": 1.74, "PBE0-D3(BJ)": 1.92, "r²SCAN-D4": 1.95, "B2GP-PLYP-D3(BJ)": 1.93, "CCSD(T)": 1.64}, {"member": "e⁻ + RuOBr2 → RuOBr⁻ + Br", "note": "The methods disagree on the spin of RuOBr2: the triplet is lower in r²SCAN-D4, by up to 0.03 eV. The relaxed RuOBr2 is taken as the singlet in every method. CCSD(T) is unsure, since its triples move it by 0.67 eV for this value. Its own record has more doubts.", "ωB97M-V": 0.29, "PBE0-D3(BJ)": 0.47, "r²SCAN-D4": 0.74, "B2GP-PLYP-D3(BJ)": 0.89, "CCSD(T)": 0.55}, {"member": "e⁻ + RuOBr3 → RuOBr2⁻ + Br", "ωB97M-V": -1.52, "PBE0-D3(BJ)": -0.98, "r²SCAN-D4": -0.51, "B2GP-PLYP-D3(BJ)": -0.77, "CCSD(T)": -1.19}, {"member": "e⁻ + RuOBr4 → RuOBr3⁻ + Br", "note": "ωB97M-V is 0.50 eV from CCSD(T) for this value, so the main value is unsure. CCSD(T) is unsure, since its triples move it by 0.69 eV for this value.", "ωB97M-V": -3.16, "PBE0-D3(BJ)": -2.59, "r²SCAN-D4": -2.12, "B2GP-PLYP-D3(BJ)": -2.08, "CCSD(T)": -2.66}], "agreement": {"margin": 0.05, "all methods": {"on_each_member's_sign": {"agree": 4, "disagree": 0}, "on_each_pair's_order": {"agree": 6, "disagree": 0}}, "PBE0-D3(BJ) against ωB97M-V": {"on_each_member's_sign": {"agree": 4, "disagree": 0}, "on_each_pair's_order": {"agree": 6, "disagree": 0}, "mean_difference": 0.368, "mean_absolute_difference_as_percent_of_the_mean_size": 21.9, "mean_absolute_difference_in_changes_between_members_as_percent_of_their_mean_size": 9.3}, "r²SCAN-D4 against ωB97M-V": {"on_each_member's_sign": {"agree": 4, "disagree": 0}, "on_each_pair's_order": {"agree": 6, "disagree": 0}, "mean_difference": 0.677, "mean_absolute_difference_as_percent_of_the_mean_size": 40.4, "mean_absolute_difference_in_changes_between_members_as_percent_of_their_mean_size": 18.5}, "B2GP-PLYP-D3(BJ) against ωB97M-V": {"on_each_member's_sign": {"agree": 4, "disagree": 0}, "on_each_pair's_order": {"agree": 6, "disagree": 0}, "mean_difference": 0.655, "mean_absolute_difference_as_percent_of_the_mean_size": 39.0, "mean_absolute_difference_in_changes_between_members_as_percent_of_their_mean_size": 17.1}, "CCSD(T) against ωB97M-V": {"on_each_member's_sign": {"agree": 4, "disagree": 0}, "on_each_pair's_order": {"agree": 6, "disagree": 0}, "mean_difference": 0.247, "mean_absolute_difference_as_percent_of_the_mean_size": 17.7, "mean_absolute_difference_in_changes_between_members_as_percent_of_their_mean_size": 11.3}}}]}